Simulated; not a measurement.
{"formula": "Hf6GeSb2", "space_group": "P-62m", "property": "optical response and colour of a metal", "method": {"name": "r²SCAN", "program": "dft", "known_error": "In our tests on 21 metals, its reflectance near 633 nm missed the measured one by 4 percentage points in the median, but by 19 to 28 in copper, TiN and AuAl₂, and in an earlier test by 38 in VN."}, "notes": ["The spectrum is that of independent particles, without local fields or spin–orbit coupling. The free electrons' damping isn't calculated, but taken as 0.1 eV. The transitions between bands are smeared by 0.1 eV, and their lifetimes, which would smooth peaks and dips, are left out.", "A reflectance is a flat surface's at normal incidence, and the colour is that of its mirror reflection in daylight. They and ε are means over polarisations. The film is free-standing and has that mean ε, and the sunlight is AM1.5G. The sphere is far smaller than the wavelength, and a value for a range is a mean over photon energy. The dip is the lowest clear local minimum from 390 to 750 nm, and its place is only rough.", "The lowest plasmon is taken as the first energy at which ε₁ rises through zero with an ε₂ under 2, or under 5 if that zero is sharp. The strongest peak of energy loss can lie far higher. Over 8 eV ε₁ often grazes zero, so the plasmon can be many eV wide, and another zero could have counted. Its energy hasn't been tested against measurement."], "values": {"unscreened_plasma_energy_of_free_electrons_eV": 1.82, "least_unscreened_plasma_energy_over_polarisations_eV": 1.76, "polarisation_of_plasmon_and_onset": "none, as they are those of the mean ε", "lowest_plasmon_eV": 17.83, "interband_onset_eV": null, "reflectance_percent": {"450 nm": 47, "550 nm": 61, "633 nm": 61, "650 nm": 61}, "permittivity_at_633_nm": {"ε1": -0.94, "ε2": 32}, "dip_in_reflectance": {"wavelength_nm": 390, "reflectance_percent": 32}, "interband_ε2": {"0.5 eV": 35, "0.75 eV": 37, "1 eV": 31, "1.25 eV": 29, "1.5 eV": 35, "2 eV": 30, "3 eV": 8.3, "5 eV": 8.5}, "plasmonic_quality_−ε1/ε2_at_633_nm": 0.03, "colour_CIELAB": {"L*": 82, "a*": -6, "b*": 13, "C*": 14}, "sunlight_absorbed_by_an_opaque_piece_percent": 44, "daylight_through_a_10_nm_film_percent": 19, "width_of_hyperbolic_range_eV": 0.0, "absorption_of_a_small_sphere_in_water_um2_per_um3": {"400 to 700 nm": 17, "700 to 1350 nm": 3.4}, "mean_interband_ε2_from_800_to_2500_nm": 33}, "structure": {"cell": {"a": 7.474, "c": 3.902}, "sites": [["Hf", "3f", 0.3979, 0, 0], ["Hf", "3g", 0.7558, 0, 0.5], ["Ge", "1a", 0, 0, 0], ["Sb", "2d", "1/3", "2/3", 0.5]], "relaxed_in": "r²SCAN", "starting_structure": "a guess, made by putting other elements into another crystal's structure, and relaxing or resizing it with learned potentials"}, "ground_state": {"method": "r²SCAN", "program": "dft", "energy_above_hull_meV_per_atom": 0, "magnetic_order": "none"}, "notes_on_the_results": {"notes": ["The free electrons' plasma energy is 1.82 eV (1.8 across c and 1.9 along c). The mean ε₁ first rises through zero at 0.18 eV, but with an ε₂ of 96 that is too damped to count as a plasmon. The lowest zero that is sharp, or has little loss, is the plasmon at 17.83 eV.", "Up to 8 eV, the mean ε₂ of the transitions between bands has local peaks of 36 at 1.5 eV, 17 at 4.1 eV and 10 at 7.7 eV. It is already over 1 at 0.3 eV, the lowest energy that is looked at, so no onset is given. A clear window, in which it stays under 1 just above the plasmon, is looked for only where the plasmon lies under 5 eV.", "At 633 nm, by axis, ε is −4.1 + 34i across c and 5.4 + 28i along c. Depending on the polarisation, it reflects 64% across c and 57% along c, a contrast of 7 points.", "Between 0.5 and 5 eV, a small sphere of it in water absorbs with its most prominent peak at 2.96 eV, where its cross-section for each volume is 31 μm² per μm³ and ε is 0.10 + 8.0i for the polarisation that absorbs most. By 5 eV that cross-section has risen further, to 60. The sphere's plasmon needs ε₁ near −3.5 and a small ε₂.", "From 6.73 eV to 7.28 eV, ε₁ is negative for one polarisation and positive for another, and that is the widest of several such stretches. But to count as hyperbolic it has to be larger in size than ε₂ in both, and no such range is 0.05 eV wide. Within that stretch it comes nearest at 6.84 eV, where ε is 0.53 + 7.9i across c and −0.99 + 7.8i along c."]}, "run_times": {"this_property": ["r²SCAN single point with independent-particle optics (9 atoms, 396 k-points, 186 bands, k·p interpolation between the k-points): 2.1 min on 4 vCPUs (AMD EPYC)."]}}